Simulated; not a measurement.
{"formula": "V5Ni4Pd", "space_group": "P4/mmm", "property": "magnetic moments under pressure", "method": {"name": "r²SCAN, from cells of slightly less and more volume with the shape and atoms relaxed, at 0 K", "program": "dft", "known_error": "In our tests of r²SCAN on three strongly magnetic metals, the net moment's fall with pressure was within 12% of the measured one in two of them, but three times too small in YFe₂, and in 29 crystals whose d ln m/d ln V was 1 or more, another meta-GGA found no magnetic order in half, and typically differed by a factor of two in the rest."}, "caution": "The crystal's structure or ground state is in some doubt; see the notes after the results.", "values": {"log_moment_slope_with_log_volume": 7.25, "hydrostatic_bulk_modulus_GPa": 193}, "structure": {"cell": {"a": 2.559, "c": 18.605}, "sites": [["V", "1a", 0, 0, 0], ["V", "2g", 0, 0, 0.1953], ["V", "2g", 0, 0, 0.3902], ["Ni", "2h", 0.5, 0.5, 0.0978], ["Ni", "2h", 0.5, 0.5, 0.2937], ["Pd", "1d", 0.5, 0.5, 0.5]], "relaxed_in": "r²SCAN", "starting_structure": "a calculated one from the Alexandria database"}, "ground_state": {"method": "r²SCAN", "program": "dft", "energy_above_hull_meV_per_atom": 51, "magnetic_order": "antiferromagnetic"}, "notes_on_the_results": {"notes": ["With 2% less and more volume (steps of 0.02 in ln V), and the shape and atoms relaxed, in the same magnetic order, the pressure changes by +4.05 and −3.67 GPa, which is a bulk modulus of 193 GPa. Each 1% of volume changes a by 0.39% and c by 0.22%.", "The integral of the spin density's size, which is 0.39 μB per atom, changes by −14.82% when squeezed and by +14.18% when stretched, so d ln m/d ln V is 7.25.", "The remaining notes are on the crystal's structure and ground state.", "DFT often gives a metal weak moments that the real one lacks, so this one's may not be real."]}, "run_times": {"this_property": ["r²SCAN relaxation in a fixed cell, 5 runs (20 atoms, 392 k-points, spin-polarised): from 39 s (3 steps) to 70 s (1 step) on 16 vCPUs, summing to 4.5 min."]}}